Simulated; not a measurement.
{"formula": "CsRhPuS3", "space_group": "P2_1/m", "property": "band gap", "method": {"name": "HSE06, without phonons or spin–orbit coupling", "program": "dft", "known_error": "In our tests HSE06 left no gap in two magnets that are measured to have one of about 1 eV or more."}, "notes": ["The calculation keeps the crystal's symmetry, so it could miss a gap that needs orbitals or charges to order, or atoms to pair.", "Spin–orbit coupling, which is left out, can open a gap in a partly filled 4d or 5d shell.", "The remaining notes are on the crystal's structure and ground state.", "A partly filled 5f shell has several states in r²SCAN, and a calculation can end in one that is up to 0.1 eV per atom above the lowest, with another gap and another ranking of the magnetic orders.", "r²SCAN puts the filled 5f levels of plutonium too high and the empty ones too low, which can close a gap.", "r²SCAN+rVV10 can give a metal moments that are too large, or that the real one lacks, and can choose the wrong order."], "caution": "The crystal's structure or ground state is in some doubt; see the notes after the results.", "values": {"band_gap_eV": 0.0}, "structure": {"cell": {"a": 9.206, "b": 4.043, "c": 9.529, "beta": 110.74}, "sites": [["Cs", "2e", 0.2085, 0.25, 0.2479], ["Rh", "2e", 0.079, 0.25, 0.5922], ["Pu", "2e", 0.6766, 0.25, 0.1493], ["S", "2e", 0.1322, 0.25, 0.8579], ["S", "2e", 0.5281, 0.25, 0.8451], ["S", "2e", 0.817, 0.25, 0.4524]], "relaxed_in": "r²SCAN+rVV10", "starting_structure": "a calculated one from the Alexandria database"}, "ground_state": {"method": "r²SCAN+rVV10", "program": "dft", "energy_above_hull_meV_per_atom": 103, "band_gap_eV": 0.0, "band_gap_with_spin_orbit_eV": 0.0, "magnetic_order": "antiferromagnetic"}, "notes_on_the_results": {"notes": ["The remaining notes are on the crystal's structure and ground state.", "The ground state's moments on plutonium are the spins alone, without the orbital moments that spin–orbit coupling brings. The real moments on plutonium, and their order, may be quite different, or they may vanish."]}, "run_times": {"this_property": ["HSE06 single point with band energies, 4 runs (24 atoms, 18 k-points, bands at 12 k-points, spin-polarised): 26 to 45 min each on 32 vCPUs (Intel Xeon), summing to 2.2 h.", "PBEsol+U single point, 7 runs (24 atoms, 6 k-points, spin-polarised): 44 s to 1.7 min each on 4 vCPUs (Intel Xeon), summing to 7.8 min.", "PBEsol+U search for the lowest filling of the orbitals (24 atoms, 6 k-points, spin-polarised, light settings): 6.5 min on 4 vCPUs (Intel Xeon).", "Together these used 71 vCPU-hours."]}}